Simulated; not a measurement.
{"formula": "CoS2", "space_group": "C2/m", "property": "plasma frequency and Fermi velocity", "method": {"name": "r²SCAN", "program": "The DFT code and BoltzTraP2 26.3.1", "known_error": "In our tests on 28 metals, its plasma frequencies missed the measured ones by 13% in the median and were mostly too high, most of all in the magnets Fe and FeSn, at 1.7 and 2.6 times the measured."}, "notes": ["BoltzTraP2 interpolated the bands from 580 irreducible k-points. The sums over the Fermi surface are at 300 K, without spin–orbit coupling. The plasma frequency is Drude's, unscreened. All electrons are taken to have one mean free path λ, which isn't calculated. Correlations that make electrons heavier are left out.", "These are the figures of the magnetic order that is given, and can change much with that order.", "The remaining notes are on the crystal's structure and ground state.", "Without a U, r²SCAN can turn an insulating sulfide or selenide with moments into a metal, as r²SCAN did GaV₄S₈ in our tests, though most such metals had no gap in HSE06 either.", "r²SCAN can give a metal moments that are too large, or that the real one lacks, and can choose the wrong order."], "caution": "The crystal's structure or ground state is in some doubt; see the notes after the results.", "structure": {"cell": {"a": 16.799, "b": 3.358, "c": 4.553, "beta": 90.03}, "sites": [["Co", "2a", 0, 0, 0], ["Co", "4i", 0.3414, 0, 0.4745], ["S", "4i", 0.1213, 0, 0.809], ["S", "4i", 0.2147, 0, 0.2692], ["S", "4i", 0.4595, 0, 0.6911]], "relaxed_in": "r²SCAN", "starting_structure": "a calculated one from the Alexandria database"}, "values": {"plasma_frequency_eV": 1.78, "rms_fermi_velocity_1e5_m_per_s": 2.96, "resistivity_times_mean_free_path_1e-16_ohm_m2": 49.4, "lowest_plasma_frequency_eV": 0.84, "highest_plasma_frequency_eV": 2.57, "resistivity_times_mean_free_path_along_best_axis_1e-16_ohm_m2": 24.3, "resistivity_times_mean_free_path_along_worst_axis_1e-16_ohm_m2": 175}, "ground_state": {"method": "r²SCAN", "program": "dft", "energy_above_hull_meV_per_atom": 50, "magnetic_order": "antiferromagnetic", "kind_of_order_is_decided_in_this_method": false}, "notes_on_the_results": {"notes": ["The plasma frequency is 2.57 eV along b, 1.50 at 14° from the normal to the ab plane and 0.84 at 14° from a, with a root mean square of 1.78. On their own k-mesh, these sums have 0.20 states per eV and atom at the Fermi level.", "The resistivity times λ is 24.3 × 10⁻¹⁶ Ω m² along b, 71.9 at 22° from the normal to the ab plane and 175 at 6° from [10−1], with a harmonic mean of 49.4.", "The remaining notes are on the crystal's structure and ground state.", "The crystal lies 50 meV per atom above another structure of this formula, a measured one (COD 9007682) in space group Pa-3.", "The magnetic order is undecided, since the lowest states are too close to rank with confidence."]}, "run_times": {"this_property": ["r²SCAN single point with band energies, 6 runs (18 atoms, 400 k-points, spin-polarised): from 39 s (bands at 83 k-points) to 86 s (bands at 320 k-points) on 16 vCPUs (Intel Xeon), summing to 5.8 min.", "BoltzTraP2, band interpolation and Boltzmann transport, 3 runs (18 atoms, 10 bands): from 2 s (83 irreducible k-points) to 4 s (580 irreducible k-points) on 4 vCPUs (AMD EPYC), summing to 8 s.", "Together these used 93 vCPU-minutes."]}}